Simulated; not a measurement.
{"formula": "CsBr", "space_group": "Pm-3m", "property": "the optical frequencies, with the atoms that move in each", "method": {"name": "lattice dynamics at Γ, starting from the crystal as relaxed in LDA", "program": "our DFT code", "run_in": "LDA", "as_run": ["Our DFT code calculated the vibrations at Γ by perturbation theory in LDA, for the relaxed crystal."], "in_general": "The harmonic frequencies at the zone centre of the primitive cell are calculated in the ground state's own method and magnetic order, for a metal or an insulator. They leave out the longitudinal shift, anharmonicity and the rest of the zone, so they can't show that a crystal is stable. Against 15 or more crystals' measurements, r²SCAN's and HSE06's highest frequency was typically 2 or 3% off, more if soft. Our DFT code gives the force constants, or VASP the forces on displaced atoms, from which our own scripts take them. The scripts impose the crystal's symmetry and the acoustic sum rule, and find the modes."}, "notes": ["Our DFT code calculated the vibrations at Γ by perturbation theory in LDA, for the relaxed crystal."], "values": {"lowest_optical_vibration_at_Γ_in_cm⁻¹": 82, "highest_vibration_at_Γ_without_the_longitudinal_shift_in_cm⁻¹": 82}, "structure": {"cell": {"a": 4.14}, "sites": [["Cs", "1a", 0, 0, 0], ["Br", "1b", 0.5, 0.5, 0.5]], "relaxed_in": "LDA", "starting_structure": "a measured one from the Crystallography Open Database"}, "notes_on_the_results": {"notes": ["Optical vibrations at Γ in cm⁻¹: 82 (×3). Its kinetic energy is 62% Br and 38% Cs. In a polar crystal these are the transverse frequencies.", "Each element's frequency in cm⁻¹, if one of its atoms moved in every primitive cell, all in step, with the other atoms held, as a root mean square over sites and directions: Cs 50 and Br 64. The root mean square of all the frequencies at Γ, with the three acoustic ones as zero, is 58 cm⁻¹."]}, "run_times": {"this_calculation": ["Our DFT code, LDA DFPT Γ-point phonons with their ground state (2 atoms, 128 k-points): 2 s on 4 vCPUs (Intel Xeon)."]}}